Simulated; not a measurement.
{"molecule": "ZrCl(OH)3", "what": "The cross section and rate for the ionisation of chlorotrihydroxozirconium by electrons, with its polarisability, in the gas", "formula": "H3ClO3Zr", "ligands": {"OH": "hydroxo"}, "about": "Each species is calculated as one molecule in vacuum, in its lowest form found. Molecules are chosen to fill series, and some have never been made.", "series": ["The ions of MCl(OH)3, in the gas", "The ions of Zr(OH)3X, in the gas", "The ions of ZrClX3, in the gas", "The ions of ZrCl₄₋ₙ(OH)ₙ, in the gas", "The ions of ZrCl(OH)ₙ, in the gas"], "method": {"structure": "The lowest form found of the neutral, a singlet, from starts that the learned potential OrbMol-v2 proposed. It was relaxed in ωB97X-D3(BJ), in PySCF.", "cross_section": "The binary-encounter-Bethe (BEB) model of Kim and Rudd (Phys. Rev. A 50, 3954), a formula with no fitted constant, on the binding and kinetic energies of Hartree–Fock orbitals from PySCF 2.15.1. Those are in def2-TZVP. The level with the largest share (93%) of the orbital that ωB97X-D3(BJ)'s ion lacks is moved to ωB97M-V's vertical ionisation energy, as is any that lies above that, and the others keep Hartree–Fock's energies, which are often too deep. The rates depend strongly on those levels, so they're rougher than the peak. It's the total over all the ions that a collision gives, but leaves out excitation followed by autoionisation. Orbitals of like energies are listed together. Atoms beyond Ne have that basis uncontracted, and SBKJC core potentials, after Huo and Kim (Chem. Phys. Lett. 319, 576). Ionisation from those cores is left out.", "on_G₀W₀'s_levels": "The same sum, on ωB97X-D3(BJ)'s orbitals in that basis, with their binding energies from PySCF's G₀W₀ (density-fitted, by analytic continuation), and with no level moved. Each estimates a band of the photoelectron spectrum, without spin–orbit coupling, though beyond about 20 eV a real band often breaks up into satellites. Levels that DFT puts deeper than 40 eV only keep DFT's energies, and are marked so. A level's make-up is Löwdin's, in the free atoms' orbitals.", "dipole_and_polarisability": "ωB97M-V without its VV10 term, in PySCF, with all electrons in x2c-TZVPPall and diffuse functions. The polarisability is the electronic part alone, from the dipole in small static fields."}, "checks_against_measurements": ["On 1 measured peak cross section of a transition metal's compound, BEB on Hartree–Fock's levels is off by 0.30 Å² (2.0%), but that is too few to judge. BEB on G₀W₀'s levels is off by 9.7%.", "The rates, and the cross sections away from the peak, aren't checked.", "On 23 measured first photoelectron bands of transition metals' compounds (mostly closed shells), G₀W₀ is off by a mean of 0.25 eV (2.6%) and at most 0.7 eV, which passes the limit of 5% that was set beforehand. Their deeper levels aren't checked.", "On 16 measured polarisabilities (of hydrides, halides, three metallocenes and OsO4), ωB97M-V is off by a mean of 0.31 Å³ (3.6%), which passes the limit of 6% that was set beforehand, as do its trends. It had no case like this one, so this counts as unchecked."], "vertical_ionisation_energy_eV": {"ωB97M-V": 11.08, "PBE0-D3(BJ)": 10.72, "r²SCAN-D4": 10.36, "B2GP-PLYP-D3(BJ)": 11.04, "CCSD(T)": 11.11}, "Hartree–Fock_orbitals_[binding_eV,kinetic_eV,electrons]": [[12.0, 25.1, 4, "moved to the ionisation energy"], [13.0, 29.5, 2], [13.4, 60.3, 2], [13.8, 56.1, 4], [14.1, 51.6, 2], [14.6, 53.1, 4], [18.8, 55.2, 6], [28.3, 15.8, 2], [34.9, 73.7, 6], [43.0, 41.8, 6], [70.0, 27.8, 2], [559.2, 794.4, 6]], "BEB_cross_section_Å²": {"12 eV": 0.217, "15 eV": 1.31, "20 eV": 3.91, "30 eV": 7.7, "50 eV": 11.0, "70 eV": 12.1, "100 eV": 12.1, "200 eV": 10.1, "500 eV": 6.15, "1000 eV": 3.78}, "its_peak": {"eV": 84, "Å²": 12.2}, "BEB_rate_coefficient_for_Maxwellian_electrons_m³_per_s": {"kT = 2 eV": {"value": 1.9e-16, "with_the_methods'_highest_and_lowest_ionisation_energies": [1.8e-16, 2.6e-16]}, "kT = 3 eV": {"value": 1.8e-15, "with_the_methods'_highest_and_lowest_ionisation_energies": [1.8e-15, 2.3e-15]}, "kT = 5 eV": {"value": 1.4e-14, "with_the_methods'_highest_and_lowest_ionisation_energies": [1.3e-14, 1.5e-14]}, "kT = 10 eV": {"value": 7.6e-14, "with_the_methods'_highest_and_lowest_ionisation_energies": [7.6e-14, 8.2e-14]}}, "on_G₀W₀'s_levels": {"G₀W₀_levels_[binding_eV,kinetic_eV,electrons,make-up]": [[11.2, 29.4, 4, "82% Cl 3p"], [11.7, 62.2, 2, "99% O 2p"], [11.9, 38.1, 2, "58% Cl 3p, 37% O 2p"], [12.2, 54.4, 4, "84% O 2p"], [12.6, 44.0, 2, "55% O 2p, 28% Cl 3p"], [12.9, 52.1, 4, "77% O 2p"], [17.1, 56.8, 6, "68% O 2p"], [23.6, 15.8, 2, "91% Cl 3s"], [30.3, 74.9, 6, "71% O 2s"], [38.2, 41.0, 6, "92% Zr 4p"], [61.5, 27.8, 2, "97% Zr 4s", "DFT's"], [522.8, 793.8, 6, "100% O 1s", "DFT's"]], "BEB_cross_section_Å²": {"12 eV": 0.196, "15 eV": 1.97, "20 eV": 5.01, "30 eV": 9.19, "50 eV": 12.9, "70 eV": 14.0, "100 eV": 13.9, "200 eV": 11.5, "500 eV": 6.93, "1000 eV": 4.25}, "its_peak": {"eV": 82, "Å²": 14.1}, "BEB_rate_coefficient_for_Maxwellian_electrons_m³_per_s": {"kT = 2 eV": 2.5e-16, "kT = 3 eV": 2.4e-15, "kT = 5 eV": 1.7e-14, "kT = 10 eV": 9.3e-14}, "agreement": "Its first level, at 11.16 eV, is 1% above ωB97M-V's vertical ionisation energy without its spin–orbit shift. Its peak is 15% above that on Hartree–Fock's levels, and its rate at kT = 3 eV is 33% above theirs."}, "in_ωB97M-V": {"dipole_moment_D": 3.68, "mean_polarisability_Å³": 9.87}, "atoms_in_ωB97X-D3(BJ)_Å": "Zr 0.000 0.000 0.000; Cl 0.817 -1.797 -1.326; O 1.471 0.851 0.883; H 2.123 1.265 1.441; O -0.894 1.252 -1.140; H -1.263 1.982 -1.627; O -1.223 -0.700 1.297; H -1.932 -0.945 1.883", "run_times": ["ωB97X-D3(BJ) relaxations of a neutral species, with its vibrations, and its single points in four functionals and with spin–orbit coupling, and its ions at that structure, its Hartree–Fock orbitals and its dipole in small fields, in PySCF (8 atoms): 797 s on 4 vCPUs (AMD EPYC).", "ωB97X-D3(BJ) single points of a neutral and its cation, with the neutral's Hartree–Fock orbitals and G0W0 levels, in PySCF (8 atoms): 85 s on 4 vCPUs (Intel Xeon)."]}